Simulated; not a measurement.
{"formula": "Sr2YFe3O8", "space_group": "P4/mmm", "property": "band gap", "method": {"name": "HSE06, without phonons or spin–orbit coupling", "program": "dft", "known_error": "In our tests on 44 magnetic insulators of 3d metals, HSE06 missed the measured gap, mostly an edge of absorption, by 0.7 eV on average, and was usually too wide."}, "notes": ["Whether the gap is direct is judged in the zone of the magnetic cell, which is twice as large as the crystal's primitive cell and folds its bands.", "Excitations within a partly filled d shell can absorb light far below this gap.", "The remaining notes are on the crystal's structure and ground state.", "r²SCAN+U can choose the wrong magnetic order, or give one to a crystal that really has none."], "values": {"band_gap_eV": 2.55, "gap_type": "indirect", "least_direct_gap_eV": 2.86, "sizes_of_the_largest_moments_within_atomic_spheres_μB": {"Fe": 3.89, "O": 0.16}}, "structure": {"cell": {"a": 3.862, "c": 11.723}, "sites": [["Sr", "2g", 0, 0, 0.3482], ["Y", "1a", 0, 0, 0], ["Fe", "1d", 0.5, 0.5, 0.5], ["Fe", "2h", 0.5, 0.5, 0.163], ["O", "2e", 0, 0.5, 0.5], ["O", "2h", 0.5, 0.5, 0.3199], ["O", "4i", 0, 0.5, 0.119]], "relaxed_in": "r²SCAN+U (U = 2.5 eV on Fe)", "starting_structure": "a calculated one from the Materials Project"}, "ground_state": {"method": "r²SCAN+U", "program": "dft", "energy_above_hull_meV_per_atom": 0, "band_gap_eV": 1.55, "magnetic_order": "antiferromagnetic"}, "run_times": {"this_property": ["HSE06 single point with band energies (28 atoms, 25 k-points, bands at 4 k-points, spin-polarised): 95 s on 16 vCPUs (AMD EPYC)."]}}